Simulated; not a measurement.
{"formula": "KMgH3", "space_group": "Pm-3m", "property": "electric field gradients and quadrupole couplings", "method": {"name": "r²SCAN", "program": "dft", "known_error": "In our tests on 74 crystals, 83 quadrupole couplings of various elements lay typically 10% from the measured ones, and within 25% four times in five, though small ones can be far off."}, "notes": ["The gradients are for atoms at rest. Vzz is the tensor's principal value of largest size. A coupling is the size of eQVzz/h, for the isotope's tabulated quadrupole moment Q (Stone, IAEA, INDC(NDS)-0833, 2021).", "Our tests had no ²H.", "The remaining notes are on the crystal's structure and ground state.", "The gap in r²SCAN is typically 20 to 30% too narrow, by our tests."], "caution": "The crystal's structure or ground state is in some doubt; see the notes after the results.", "structure": {"cell": {"a": 3.992}, "sites": [["K", "1a", 0, 0, 0], ["Mg", "1b", 0.5, 0.5, 0.5], ["H", "3c", 0, 0.5, 0.5]], "relaxed_in": "r²SCAN", "starting_structure": "a measured one from the Crystallography Open Database"}, "values": {"sites": {"K": {"Vzz_1e21_V_per_m2": 0.0}, "Mg": {"Vzz_1e21_V_per_m2": 0.0}, "H": {"Vzz_1e21_V_per_m2": 0.52, "asymmetry": 0.0, "Vzz_axis": "along ⟨100⟩ (towards a neighbouring Mg)", "isotope": "2H", "quadrupole_coupling_size_MHz": 0.036, "highest_NQR_line_MHz": 0.027}}}, "ground_state": {"method": "r²SCAN", "program": "dft", "energy_above_hull_meV_per_atom": 0, "magnetic_order": "none"}, "notes_on_the_results": {"notes": ["Among the atoms of H, Vzz lies along 3 different directions.", "The remaining notes are on the crystal's structure and ground state.", "Learned potentials relaxed some other structures of this formula and put them higher, and DFT didn't calculate them, so one may still be lower."]}, "run_times": {"this_property": ["r²SCAN single point with electric field gradients (5 atoms, 686 k-points): 2 s on 4 vCPUs (AMD EPYC)."]}}